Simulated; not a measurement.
{"step": "TiCpCl* → TiCl* + (Cp)*", "abbreviations": {"Cp": "cyclopentadienyl, C5H5"}, "face": "C54-TiSi₂(111)", "about": "Part of a network of reactions for the thermal atomic layer deposition of TiSi2 on itself. The slab was cut from the crystal at rev-vdW-DF2's lattice (a = 4.805, b = 8.267, c = 8.541 Å), and is 6.9 Å thick, with its lowest 42% of atoms held and Si outermost. In rev-vdW-DF2 it had the lowest surface energy of 26 endings of 9 low-index faces that aren't polar, each in its smallest cell, at chemical potentials midway between those of the film's equilibria with its two neighbouring solids. In rev-vdW-DF2's tests of this slab with Cl, CO and an adatom, a finer k-mesh than the energies' moved an energy of adsorption by up to 0.01 eV (1.1%), a wider cell (where the site was the same) by 0.006 eV (0.5%), and more held layers by 0.04 eV (3.5%), where the percentages are of those energies' mean size. The film is taken to be this form of the crystal, though it may grow in another, or be amorphous.", "method": "Plane-wave PAW DFT in our DFT code. rev-vdW-DF2 made the structures and vibrations, from starts that learned potentials proposed, and r²SCAN+rVV10, optB88-vdW and RPBE are single points on those structures. optB88-vdW is close kin to rev-vdW-DF2, so their agreement shows little, and RPBE has no dispersion, so it binds large fragments too weakly. A star marks what is adsorbed. Each fragment is alone in its cell on a clean face, where a film that grows is crowded and rough. Energies are electronic, with no zero-point energy unless they say so. The slab is Ti24Si48, with its lowest 30 atoms held, in a cell of 1.36 nm² by 25 Å, with a dipole correction. Its k-mesh is 2×2 shifted for structures and 3×3 for energies, which are extrapolated from a Gaussian smearing of 0.2 eV. Each energy had a search for lower electronic states. rev-vdW-DF2's also tested for a magnet, and the other methods have spin only where it found one. Wavenumbers are with the slab held still, so by the reduced mass the stretch of a bond to one of its atoms is too low, by up to about half where that atom is much the lighter. Reactants and products are each at their lowest found, and apart, from runs that aren't among those timed here. Atoms count as bonded within 1.22 times the sum of their covalent radii plus 0.1 Å, and hollows of different stacking aren't told apart.", "search": "The learned potential PET-MAD began 32 scans, and refined the lowest. Another learned potential climbed from 32 copies of the lowest tops. DFT tried 2 of the lowest paths, and a lower one may exist. Moves between sites and conformers are taken to be faster than the step. One calculator jumped between all these structures, which is the likely cause of any warning on its trajectory's energy.", "known_errors": ["Against 15 barriers of small molecules on Ru, Rh, Ir and NiAl, derived from measurements (three are those of functionals that match molecular beams, one of them RPBE), the mean absolute error was 0.41 eV (46% of the mean size) in rev-vdW-DF2, 0.50 (55%) in r²SCAN+rVV10, 0.35 (39%) in optB88-vdW and 0.16 (18%) in RPBE. On average rev-vdW-DF2 put the 7 from the gas 0.56 eV (77%) too low, the 5 splittings on the surface 0.29 eV (31%) too low and the 3 recombinations 0.28 eV (22%) too high. In rev-vdW-DF2, 29 differences between them of over 0.2 eV (0.87 on average) were 58% off, and 86% had the right sign. So rev-vdW-DF2 missed our pass mark (0.2 eV and 25%, with differences under 50% off and 85% right in sign). RPBE met it. Trends between faces are barely tested. No measured case had a halogen, a precursor or a large ligand, or was on Mo or a silicide.", "In all 26 whole reactions that were checked against tabulated enthalpies (of metal halides, carbonyls and RuO₄), all four methods put the way from the gaseous precursor to the film too far uphill, by a mean 1.6 to 1.9 eV a molecule (47% to 57% of the mean size). Their spread doesn't show this error, and how it's shared among the steps is unknown.", "A random 162 steps were searched again on PET-MAD alone, about three times as hard and from another seed. In rev-vdW-DF2 its top was over 0.1 eV lower (about 14% of a typical barrier) in 24, and that much higher in 11. Only 10 of the lower ones were converged saddles that lead to the products, and those were at most 0.5 eV lower.", "As a test of the program alone, VASP made r²SCAN+rVV10 single points on the same structures for 1099 steps of smaller fragments without spin. Its barriers differed from our DFT code's by a mean 0.004 eV (0.6% of their mean size), and by at most 0.03."], "outcome": "The top is a saddle that was converged on DFT's forces, with a negative curvature along its mode. DFT relaxations from its two sides gave the structures before and after it. Those could stop at 0.05 eV/Å, so either may be a shelf and no true minimum. The saddle's mode hardly changes the reacting Ti–C distance, so it's mainly another motion, such as a turn, a slide or an approach to the slab.", "top_above_the_reactants_eV": {"rev-vdW-DF2": 1.3, "r²SCAN+rVV10": 1.41, "optB88-vdW": 1.26, "RPBE": 1.2, "range": "0.21 eV, 16% of their mean size (0.15 eV without RPBE)"}, "reaction_energy_eV": {"rev-vdW-DF2": 0.7, "r²SCAN+rVV10": 0.75, "optB88-vdW": 0.55, "RPBE": 0.44, "range": "0.31 eV, 51% of their mean size (0.20 eV without RPBE)", "signs": "agree"}, "rates": {"about": "By transition-state theory, at kT/h over the highest in free energy of the top and the two sides, with no tunnelling, diffusion or count of equivalent paths. Where two fragments meet, a constant is per site, and is to be multiplied by both coverages. The adsorbate's atoms vibrate harmonically on a rigid slab, with imaginary modes and those under 50 cm⁻¹ raised to that, which understates the entropy of what is loosely bound.", "°C": [200, 300, 400], "forward": {"rev-vdW-DF2_zero_point_change_to_the_top_eV": -0.07, "rev-vdW-DF2_prefactor_over_the_top_at_300_°C_per_s": "1.5e+13", "log10_rate_constant_per_s": {"rev-vdW-DF2": [0.0, 2.4, 4.0], "r²SCAN+rVV10": [-1.1, 1.5, 3.3], "optB88-vdW": [0.4, 2.7, 4.3], "RPBE": [1.2, 3.3, 4.8], "range": [2.3, 1.8, 1.5], "range_without_RPBE": [1.5, 1.2, 1.0]}}, "backward": {"rev-vdW-DF2_zero_point_change_to_the_top_eV": -0.07, "rev-vdW-DF2_prefactor_over_the_top_at_300_°C_per_s": "7.6e+12", "log10_rate_constant_per_s": {"rev-vdW-DF2": [7.1, 8.2, 8.9], "r²SCAN+rVV10": [6.6, 7.7, 8.5], "optB88-vdW": [6.0, 7.2, 8.1], "RPBE": [5.5, 6.8, 7.8], "range": [1.6, 1.4, 1.1], "range_without_RPBE": [1.1, 1.0, 0.8]}}}, "in_rev-vdW-DF2": {"apart": {"TiCpCl*": "Ti to 4 Si and 1 Ti; Cl to 1 Ti", "TiCl*": "Ti to 4 Si and 2 Ti", "(Cp)*": "C to 1 Ti (×5)"}, "along_the_path": {"before": {"eV_against_the_top_on_the_structures_mesh": -1.12, "parting_Ti1–C4_Å": 2.36, "bonded": "Ti to 4 Si and 1 Ti; Cl to 1 Si and 1 Ti"}, "top": {"eV_against_the_top_on_the_structures_mesh": 0.0, "parting_Ti1–C4_Å": 2.34, "bonded": "Ti to 4 Si and 2 Ti; Cl to 1 Ti"}, "after": {"eV_against_the_top_on_the_structures_mesh": -0.42, "parting_Ti1–C4_Å": 3.09, "bonded": "Ti to 4 Si and 2 Ti; C to 1 Si"}}, "at_the_top": {"bonds_to_the_slab_Å": {"Ti1–Si(s)": [2.69, 2.74, 2.76, 2.85], "Ti1–Ti(s)": [2.73, 3.28], "Cl12–Ti(s)": [2.79]}, "own_bonds_Å": {"Ti1–C2": 2.44, "Ti1–C4": 2.34, "C2–C4": 1.43, "C4–C6": 1.44, "C6–C8": 1.41, "C2–C10": 1.42, "C8–C10": 1.41, "Ti1–Cl12": 2.45}, "bader_charge_e": 0.25, "bader_charges_e": {"Ti1": 1.3, "C2": -0.19, "C4": -0.22, "C6": -0.11, "C8": -0.06, "C10": -0.06, "Cl12": -0.65}, "work_function_eV": {"clean": 4.68, "with_it": 4.64}, "d_band_centre_of_the_bonded_atoms_when_clean_eV": 1.1, "largest_move_of_a_slab_atom_Å": 0.23, "wavenumbers_cm-1": "50i 51 66 74 101 116 129 142 150 169 254 306 574 584 721 728 740 811 814 822 871 986 1001 1043 1047 1111 1241 1318 1334 1405 1423 3100 3106 3117 3120 3133", "structure_Å": "Ti1 0.00 0.00 0.79; C2 -1.01 -0.81 2.85; H3 -1.66 0.04 3.04; C4 0.42 -0.82 2.94; H5 1.04 0.00 3.30; C6 0.84 -2.19 2.85; H7 1.87 -2.53 2.97; C8 -0.30 -3.01 2.75; H9 -0.31 -4.09 2.64; C10 -1.43 -2.16 2.70; H11 -2.46 -2.49 2.58; Cl12 0.41 2.24 1.70; Ti(s) -0.32 0.02 -1.92; Ti(s) 2.67 -0.74 -0.98; Si(s) -1.20 -2.18 -0.61; Si(s) 1.63 1.51 -0.84; Si(s) 1.08 -2.43 0.12; Si(s) -2.14 1.40 -0.03; Ti(s) -0.35 3.03 -0.86"}}, "notes_on_the_results": {"doubts": ["(Cp)* moves an atom of the slab by 1.39 Å, so it doesn't simply lie on the face as that was cut."]}, "run_times": ["a search for a fragment's poses with the learned potential PET-MAD (84 atoms): 840 s on 16 vCPUs (AMD EPYC).", "a search for a step's saddles with the learned potential PET-MAD (84 atoms): 1,370 s on 16 vCPUs (AMD EPYC).", "rev-vdW-DF2 search for a saddle and its ends in our DFT code, with the learned potential PET-MAD choosing the steps, 2 runs (84 atoms): 567 to 2,250 s each on 16 vCPUs (AMD EPYC).", "rev-vdW-DF2 relaxation of a slab in our DFT code (72 atoms): 25 s on 16 vCPUs (AMD EPYC).", "rev-vdW-DF2 single point on a slab in our DFT code, with a search for lower electronic states, 3 runs (72 to 84 atoms): 14 to 272 s each on 16 vCPUs (AMD EPYC).", "r²SCAN+rVV10 single point on a slab in our DFT code, with a search for lower electronic states, 2 runs (72 to 84 atoms): 85 to 163 s each on 16 vCPUs (AMD EPYC).", "optB88-vdW single point on a slab in our DFT code, with a search for lower electronic states, 2 runs (72 to 84 atoms): 27 to 52 s each on 16 vCPUs (AMD EPYC).", "RPBE single point on a slab in our DFT code, with a search for lower electronic states, 2 runs (72 to 84 atoms): 19 to 36 s each on 16 vCPUs (AMD EPYC).", "searches for saddles and their ends with a learned potential, and not DFT (84 atoms): 39 s on one shared H100.", "rev-vdW-DF2 force constants of an adsorbate by finite differences in our DFT code, 2 runs (84 atoms): 645 to 774 s each on 16 vCPUs (AMD EPYC)."]}